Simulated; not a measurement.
{"formula": "Sb2Te2Se", "space_group": "R-3m", "property": "point defect", "of": {"defect": "interstitial Se"}, "method": {"name": "r²SCAN+rVV10 supercell at one k-point, searched from several starting structures in PBEsol, corrected for its size, and set against HSE06's band edges", "program": "VASP 6.6.1, with our DFT code for the band edges and the permittivity, and pydefect 0.10.1 for the correction", "known_error": "This sort of defect wasn't checked systematically, but donors' levels deeper than 0.1 eV were 0.4 eV from measured ones on average, and anion vacancies' 0.6 eV; formation energies were 0.5 eV off for Schottky and Frenkel pairs, nearly all in halides, and a like calculation of neutral oxygen vacancies was 0.8 eV off."}, "notes": ["Charges from 0 to −2 were calculated, in a supercell of 50 atoms whose images lie 11.1 Å apart. There, at one mean-value k-point, away from Γ, VASP relaxed nine defect structures with PBEsol, and then, with r²SCAN+rVV10, the best at each charge that the defect held. A relaxation stops, often at its first step in the second functional, once it is predicted to gain under 4 meV more in the first or 8 meV in the second, and that gain is counted. One that runs out of steps may have up to 50 meV left. The size correction (after Kumagai and Oba) uses a static permittivity of 20 to 151 by axis, from our DFT code's perturbation theory with r²SCAN. That functional gives this crystal a direct gap of only 0.21 eV, so the permittivity is a rough one, from a coarse k-mesh that avoids the points of high symmetry.", "Only its likeliest places were calculated, so a lower one may have been missed. Only the nearest neighbours are listed, so longer bonds may be left out.", "The remaining notes are on the crystal's structure and ground state.", "The ground state's two gaps alone don't show whether spin–orbit coupling has inverted the bands.", "Without spin–orbit coupling, a narrow gap in r²SCAN+rVV10 of a compound of Sb, Te, Hg or Tl can be too wide as well as too narrow.", "With spin–orbit coupling a gap in r²SCAN+rVV10 is usually too narrow, unless the bands are inverted, so it needn't be nearer the real one than the gap without."], "caution": "The crystal's structure or ground state is in some doubt; see the notes after the results.", "structure": {"cell": {"a": 4.199, "c": 30.499}, "sites": [["Sb", "6c", 0, 0, 0.3919], ["Te", "6c", 0, 0, 0.218], ["Se", "3a", 0, 0, 0]], "relaxed_in": "r²SCAN+rVV10", "starting_structure": "a measured one from the Crystallography Open Database"}, "values": {"host_band_gap_eV": 0.35, "stable_charges": [0], "further_charges_may_be_stable": true, "transition_levels": [], "formation_energy_with_fermi_level_at_valence_band_top_eV": {"0": 1.64, "-2": 3.15}, "formation_energy_with_fermi_level_in_mid_gap_eV": 1.64, "growth_for_these_energies": {"favours_the_defect": "most", "chemical_potentials_from_elements_at_0_K_eV": {"Se": -0.23}, "in_equilibrium_with": ["elemental Te", "solid Sb₂Se₃ from the Materials Project"]}, "opposite_growth": {"chemical_potentials_from_elements_at_0_K_eV": {"Se": -0.56}, "in_equilibrium_with": ["elemental Sb", "solid Sb₂Te₃ from the Materials Project"], "adds_to_formation_energy_eV": 0.33}}, "ground_state": {"method": "r²SCAN+rVV10", "program": "our DFT code", "energy_above_hull_meV_per_atom": 0, "magnetic_order": "none"}, "notes_on_the_results": {"notes": ["Aligned by the mean electrostatic potential, HSE06's valence-band top lies 0.12 eV below r²SCAN+rVV10's, and its conduction-band bottom 0.06 eV above r²SCAN+rVV10's, whose gap is 0.16 eV with the supercell's settings. These values leave out spin–orbit coupling, which narrows the ground state's gap by 0.11 eV. Unless it is said below, a deep level stays put while those edges move, so its depth changes by that edge's shift.", "The defect is neutral at every Fermi level, with no level in the gap. No negative state was found to be stable in the gap (though the crossing (0/−2) lies only 0.41 eV inside the conduction band).", "At a charge of 0, it has 1 Te at 2.46 Å and 1 Sb at 2.69 Å, and one Te atom has moved 1.0 Å away from it.", "From its element at 0 K, whatever else that would form, it costs 0.23 eV less.", "No run was made at a positive charge, since the search stops where PBEsol shows no level of the defect's own for more holes, so such a state isn't ruled out.", "The remaining notes are on the crystal's structure and ground state.", "Learned potentials relaxed some other structures of this formula and put them higher, and DFT didn't calculate them, so one may still be lower."]}, "run_times": {"this_property": ["Our DFT code, r²SCAN single point, 2 runs (5 atoms): 6 s (100 k-points) and 8 s (338 k-points) on 4 vCPUs (AMD EPYC).", "Our DFT code, r²SCAN single point with band energies, 4 runs (5 atoms): from 3 s (121 k-points, bands at 4 k-points) to 10 s (169 k-points, bands at 88 k-points) on 4 vCPUs (AMD EPYC), summing to 22 s.", "Our DFT code, HSE06 single point with band energies, 4 runs (5 atoms, 100 k-points): from 37 s (bands at 3 k-points) to 56 s (bands at 4 k-points) on 16 vCPUs (AMD EPYC), summing to 3.1 min.", "Our DFT code, r²SCAN DFPT permittivity and Born charges with their ground state (5 atoms, 64 k-points): 3.5 min on 4 vCPUs (AMD EPYC).", "Our DFT code, r²SCAN DFPT Γ-point phonons with their ground state (5 atoms, 64 k-points): 4.2 min on 4 vCPUs (AMD EPYC).", "pydefect, finite-size charge corrections, 5 runs: 2 to 3 s each on 4 vCPUs (AMD EPYC), summing to 14 s.", "Its runs, timed or not, include those on the perfect crystal, and any on an element, but not those behind its hull of competing phases."]}}